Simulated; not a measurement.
{"formula": "SrSb2O6", "space_group": "P6_3/mcm", "property": "refractive index and optical absorption", "method": {"name": "r²SCAN by independent particles, moved to HSE06's gap, without excitons, local fields, phonons or spin–orbit coupling", "program": "dft", "known_error": "In our tests on 54 crystals with direct gaps over 1.2 eV, it missed the refractive index measured below the gap by 3% on average, while Abbe numbers were about a quarter too high, and absorption near the edge was often only half the measured."}, "notes": ["If p, d or f levels of Sb form a band edge, spin–orbit coupling mixes them, which can brighten a weak or forbidden transition, though not one that parity forbids, and can shrink the spread between polarisations.", "The remaining notes are on the crystal's structure and ground state.", "The gap in r²SCAN is typically 20 to 30% too narrow, by our tests."], "values": {"refractive_index_at_long_wavelengths": 1.78, "electronic_permittivity": 3.16, "refractive_index_at_589_nm": 1.8, "refractive_index_at_589_nm_by_polarisation": {"across c": 1.82, "along c": 1.77}, "birefringence_at_long_wavelengths": 0.045, "birefringence_at_589_nm": 0.048, "abbe_number": 47, "onset_of_direct_absorption_at_1_per_μm_eV": 5.34, "onset_above_band_gap_eV": 0.66, "onset_of_direct_absorption_at_10_per_μm_eV": 5.78, "direct_absorption_at_589_nm_per_μm": 0, "efficiency_of_an_ideal_solar_cell_0.5_μm_thick_by_direct_absorption_percent": 0.0}, "structure": {"cell": {"a": 5.279, "c": 10.892}, "sites": [["Sr", "2a", 0, 0, 0.25], ["Sb", "4d", "1/3", "2/3", 0], ["O", "12k", 0.3763, 0, 0.1016]], "relaxed_in": "r²SCAN", "starting_structure": "a guess, made by putting other elements into another crystal's structure, and relaxing or resizing it with learned potentials"}, "ground_state": {"method": "r²SCAN", "program": "dft", "energy_above_hull_meV_per_atom": 0, "magnetic_order": "none"}, "notes_on_the_results": {"notes": ["Every transition is moved up by 1.11 eV, which makes the least direct gap 5.08 eV, as in HSE06. The band gap in HSE06 is 4.69 eV, and without phonons nothing is absorbed between the two.", "The transition across r²SCAN's least direct gap, at Γ, is forbidden or nearly so: its Kane energy 2|p|²/m is under 0.01 eV. The first transition at that point whose mean Kane energy is 1 eV or more lies 0.26 eV higher.", "Some polarisation reaches 1 per μm at 5.31 eV, and at 5.40 eV all of them do, a spread of 0.08 eV. By axis, it is first reached at 5.40 eV across c and 5.31 eV along c.", "Up to 12 eV, the mean ε₂, smoothed by 0.1 eV, has peaks of 2.0 at 7.0 eV and 5.5 at 10.6 eV.", "The onsets share the error of HSE06's gap. In our tests on crystals other than halides to which it gave 4 to 6 eV, HSE06 missed 14 measured band gaps by 0.4 eV on average, nearly always too narrow, and 28 edges of absorption by as much, either way."]}, "run_times": {"this_property": ["HSE06 single point with band energies (18 atoms, 32 k-points, bands at 2 k-points): 17 s on 16 vCPUs (AMD EPYC).", "r²SCAN single point with independent-particle optics (18 atoms, 81 k-points, 142 bands, k·p interpolation between the k-points): 42 s on 4 vCPUs (AMD EPYC).", "r²SCAN single point with independent-particle optics (18 atoms, 81 k-points, 1 k-point for the optics, 42 empty bands): 10 s on 4 vCPUs (AMD EPYC).", "Together these used 8.0 vCPU-minutes."]}}